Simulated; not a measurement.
{"formula": "CrH2", "space_group": "I4/mmm", "property": "altermagnetism and spin splitting", "method": {"name": "r²SCAN", "program": "dft", "known_error": "Its classing of a given order agreed with a second analysis for all 137 antiferromagnets in our tests, so it is as sure as the calculated order and structure."}, "notes": ["In the calculated order, spins are opposed in all of the Cr–Cr pairs at 3.03 Å and in none at 3.12 Å. The real crystal's pattern can be another.", "The remaining notes are on the crystal's structure and ground state.", "r²SCAN can give a metal moments that are too large, or that the real one lacks, and can choose the wrong order."], "caution": "The crystal's structure or ground state is in some doubt; see the notes after the results.", "structure": {"cell": {"a": 3.12, "c": 4.142}, "sites": [["Cr", "2a", 0, 0, 0], ["H", "4d", 0, 0.5, 0.25]], "relaxed_in": "r²SCAN", "starting_structure": "a calculated one from the Materials Project"}, "values": {"is_altermagnet": false, "largest_spin_moment_within_a_sphere_μB": 2.45}, "ground_state": {"method": "r²SCAN", "program": "dft", "energy_above_hull_meV_per_atom": 0, "magnetic_order": "antiferromagnetic"}, "notes_on_the_results": {"notes": ["It isn't an altermagnet, since a translation takes one spin's atoms to the other's, which makes the two spins' bands the same at every k-point. None of the orders that were searched is one.", "The remaining notes are on the crystal's structure and ground state.", "The crystal's relaxation began in space group Fm-3m with 3 atoms in the primitive cell, and didn't keep that symmetry.", "Against the structure on which the magnetic orders were first compared, the lowest one's relaxation strains the crystal by up to 4.6%."]}}